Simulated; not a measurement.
{"formula": "Cs3Sb2Br9", "space_group": "P-3m1", "property": "relaxed structure and ground state", "method": {"name": "rev-vdW-DF2", "program": "VASP 6.6.1", "in_general": "The crystal is relaxed with density functional theory in VASP, a plane-wave PAW code, using rev-vdW-DF2, a nonlocal van der Waals functional, with spin. DFT starts from a learned potential's guess (PET-MAD or PET-OMat) where that lies near the starting structure, and from the starting structure too where the guess goes far. A few collinear magnetic orders are tried wherever a moment survives, and the relaxation keeps the starting symmetry unless such an order lowers it. All this is at 0 K, for perfectly ordered crystals, without zero-point energy, spin–orbit coupling or a Hubbard U. VASP gives the energies, forces and stresses, and our own optimiser moves the atoms and the cell, with the stress corrected for the finite cutoff."}, "values": {"volume_Å3_per_atom": 37.04, "density_g_per_cm3": 4.36, "formation_energy_eV_per_atom": -1.226, "band_gap_eV": 1.8, "least_direct_gap_eV": 1.8, "magnetic_order": "none"}, "structure": {"cell": {"a": 7.854, "c": 9.709}, "sites": [["Cs", "1a", 0, 0, 0], ["Cs", "2d", "1/3", "2/3", 0.3306], ["Sb", "2d", "1/3", "2/3", 0.8083], ["Br", "3e", 0.5, 0, 0], ["Br", "6i", 0.1665, 0.8335, 0.6599]], "relaxed_in": "rev-vdW-DF2", "starting_structure": "a measured one from the Crystallography Open Database", "before_relaxation": {"space_group": "P-3m1", "cell": {"a": 7.93, "c": 9.716}, "sites": [["Cs", "1a", 0, 0, 0], ["Cs", "2d", "1/3", "2/3", 0.315], ["Sb", "2d", "1/3", "2/3", 0.82], ["Br", "3e", 0.5, 0, 0], ["Br", "6i", 0.163, 0.837, 0.655]]}}, "measured": ["Measured at an unlisted temperature: a = 7.930 Å and c = 9.716 Å (Izvestiya Akademii Nauk SSSR, Neorganicheskie Materialy 29, 410, 1993; COD 1537138). The relaxed volume is 2.0% smaller. In the measured cell, the relaxed fractional coordinates put every atom within 0.16 Å of its measured place."], "notes_on_the_results": {"notes": ["Relaxed Cs₃Sb₂Br₉: space group P-3m1, 14 atoms in the primitive cell, 37.04 Å³ per atom, 4.36 g/cm³", "Neighbours: Cs1 has 12 Br (6 at 3.93 and 6 at 4.00 Å) [CsBr₁₂ cuboctahedron]. Cs2 has 12 Br (3 at 3.92 and 9 at 3.93 Å) [CsBr₁₂ cuboctahedron]. Sb has 6 Br (3 at 2.69 and 3 at 2.93 Å) [SbBr₆ octahedron, angles 84 to 94°]. Br1 has 2 Sb at 2.93 Å (180° apart) and 4 Cs at 3.93 Å. Br2 has 1 Sb at 2.69 Å and 4 Cs (1 at 3.92, 2 at 3.93 and 1 at 4.00 Å).", "DFT ends in this structure both from the starting structure and from a learned potential's guess.", "Formation energy: −1.226 eV per atom, from bcc Cs (space group Im-3m), rhombohedral Sb (space group R-3m) and solid Br₂ (space group Cmce).", "Magnetism: no moments survive from a start with parallel spins.", "Band gap (rev-vdW-DF2): 1.80 eV, direct, at Γ. The valence bands are as high at a point near k = (0.1, 0.03, 0), to within 0.01 eV. Here k is in the reciprocal axes of the conventional cell."]}, "run_times": {"this_calculation": ["VASP, rev-vdW-DF2 single point, 2 runs (14 atoms, 18 k-points, spin-polarised, light settings): 2.3 to 2.4 min each on 16 vCPUs (AMD EPYC).", "The learned potential PET-OMat, finite-difference Hessian to precondition DFT's relaxation, 3 runs (14 atoms): 11 to 13 s each on 4 vCPUs (AMD EPYC), summing to 37 s.", "VASP, rev-vdW-DF2 relaxation, 3 runs (14 atoms): from 4.7 min (36 k-points, 3 steps) to 6.3 min (18 k-points, 4 steps) on 16 vCPUs (AMD EPYC), summing to 17 min.", "VASP, rev-vdW-DF2 single point with band energies (14 atoms, 18 k-points, bands at 114 k-points): 6.9 min on 16 vCPUs (AMD EPYC).", "Together these used 7.6 vCPU-hours."]}}